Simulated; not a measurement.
{"formula": "Mn3Au4", "space_group": "I4/mmm", "property": "magnetocrystalline anisotropy and orbital moments", "method": {"name": "r²SCAN with spin–orbit coupling, in the projected form, by second variation, summed by tetrahedra", "program": "dft", "known_error": "On 20 ferromagnetic metals in our tests, given their measured structures and orders, it had the measured easy direction for 16 and the anisotropy constant within a factor of two for 10, but another order can reverse its sign. r²SCAN has no unique form for spins that can tilt. On 60 random magnets with small cells, in the DFT code but with smearing, older PAW data and coarser k-meshes, the spin–orbit part in its multicollinear form, which we trust less, differed from the projected form's by a median of 21%, and had the other sign for 6. In the projected form, second variation came within 10% of self-consistent runs for 56 of the 58 of those that had both."}, "notes": ["With so heavy an element, second variation can be a third off a self-consistent result.", "The anisotropy is for 0 K, and includes the dipolar energy. We haven't tested the orbital moments against measurements.", "The remaining notes are on the crystal's structure and ground state.", "r²SCAN can give a metal moments that are too large, or that the real one lacks, and can choose the wrong order.", "r²SCAN's large moments on Mn made several metals' volumes over 5% too large in our tests."], "values": {"anisotropy_constant_MJ_per_m3": -4.66, "anisotropy_energy_meV_per_magnetic_atom": -1.1, "easy_plane_at_right_angles_to": "c", "direction_is_clear_of_the_k_point_error": true, "orbital_moments_μB": {"spins along c": {"Mn1": 0.006, "Mn2": 0.009, "Au1": 0.021, "Au2": 0.018}, "spins along a": {"Mn1": -0.011, "Mn2": -0.002, "Au1": 0.022, "Au2": 0.026}}}, "structure": {"cell": {"a": 3.399, "c": 20.088}, "sites": [["Mn", "2a", 0, 0, 0], ["Mn", "4e", 0, 0, 0.2876], ["Au", "4e", 0, 0, 0.1499], ["Au", "4e", 0, 0, 0.4302]], "relaxed_in": "r²SCAN", "starting_structure": "a calculated one from the Alexandria database"}, "ground_state": {"method": "r²SCAN", "program": "dft", "energy_above_hull_meV_per_atom": 36, "magnetic_order": "antiferromagnetic"}, "notes_on_the_results": {"notes": ["In the calculated order, spins are opposed in all of the Mn2–Mn2 pairs at 2.84 Å and in none of the Mn1–Mn1 pairs at 3.40 Å. An element's sites are numbered as they come in the structure. The real crystal's pattern can be another.", "Spin–orbit coupling is added to the collinear state by second variation. In r²SCAN the spin moments within atomic spheres are Mn1 ±4.17, Mn2 ±4.08, Au1 ±0.05, Au2 ±0.04 μB.", "The spins lie in the plane at right angles to c. Along c they cost 1.12 meV per magnetic atom more, so K = −4.66 MJ/m³, to within about 0.08 from the k-points and how they are summed.", "In meV per magnetic atom, the energy along a less that along c is made of −1.03 from spin–orbit coupling in second variation with smearing, +0.00 from removing the smearing and −0.10 from the dipolar fields between the atoms (without a sample's shape). Half the change in each element's spin–orbit energy is Mn +0.19, Au −1.09. That splits what two elements cause together equally between them, and would add up to the first part if second order were exact.", "Orbital moments are means over a site's atoms, projected on orthogonalised (Löwdin) atomic orbitals, in second variation, and positive where parallel to the atom's spin.", "The dipolar part is summed over the spin density of the run without spin–orbit coupling. It leaves out each atom's field on itself, taking an atom to be all the points that lie nearest to it.", "In its projected form, r²SCAN sees the spin density only along the direction that is being tested, so a tilt of the spins away from that direction has no exchange field.", "The finest k-mesh has 1,296 points. The directions' energies are summed on it by tetrahedra, which have no smearing but converge more slowly with the k-mesh. The density, the spin and orbital moments and the elements' shares have a Gaussian smearing of 0.1 eV. The PAW data and the cutoff, of 528 eV, are the defaults of the DFT code."]}, "run_times": {"this_property": ["r²SCAN single point (14 atoms, 162 k-points, spin-polarised): 11 s on 8 vCPUs (Intel Xeon).", "NumPy and SciPy, dipolar sum over the spin density: 4 s on 8 vCPUs (Intel Xeon).", "r²SCAN single point with force-theorem magnetic anisotropy, continued from the converged state, 2 runs (14 atoms, 162 k-points, spin-polarised): 50 s and 2.9 min (1,296-point k-mesh for the non-self-consistent bands) on 8 vCPUs (Intel Xeon).", "Together these used 32 vCPU-minutes."]}}